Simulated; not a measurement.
{"material": "amorphous SiO₂/largely crystalline HfO₂ with an oxide layer of 75% Tb and 25% P", "family": "dipole layers between amorphous silica and largely crystalline hafnia", "design": {"dopant": "Tb", "codopant": "P", "share": 25}, "added_cations_1e14_per_cm2": {"P": 1.81, "Tb": 5.44}, "method": "Learned potentials made this structure. NEP89 quenched the two films, and PET-MAD relaxed them, and then, with every mass set to 25 u, melted the middle of the stack at 5000 K, held it at 3200 K for 4.5 ps, cooled it to 1400 K in 9 ps and then to 100 K, and relaxed it. r²SCAN in our DFT code at 500 eV (PAW, Γ point, dipole correction) then relaxed it for up to 12 steps, towards 0.12 eV/Å. Atoms tagged 0 stayed where the potentials put them, and those tagged 2 moved as one body. The undoped stacks' and crystalline oxides' values were calculated beforehand in our DFT code, with the same PAW files. A threshold shift is the vacuum step of a blank, which is the same stack with a layer of HfO₂, less this stack's. The learned potential is poor for open 4f shells, so it melted Y in place of Tb, and only the DFT relaxation tells the two apart. There Tb is trivalent, with its 4f electrons held in the core, so their levels are left out of the gap. In trials with P alone, no chain of bonds joined the silica to the hafnia in 3 of 16 cells. The shift of such a cell is that of two separate faces with the oxide between them, and not of a bonded gate stack.", "check_against_measurements": "This method missed its check: for six elements, differences between mean shifts were 0.32 V off, where 0.25 was allowed and predicting no change gives 0.44. That supports a large change's direction, and not its size. The other quantities are unchecked. No measured shift was compared for P. No measured shift was compared for Tb.", "limits": "There is no silicon channel, gate metal or fixed charge, and the layer was put at the interface by hand. The potentials have no explicit long-range electrostatics. PET-MAD's energies favour large dipoles more than r²SCAN's do, so it probably exaggerates differences between layers. The slab's free faces can set its gap. The melt's height is fixed by an assumed volume for each oxide, which the added thickness mostly repeats.", "note": "This is one small glass. Its step scatters from glass to glass by 0.6 to 1.2 V, depending on the layer, so only the mean of many is a prediction. A state's shares are as our DFT code divides it among the atoms, and another division would give other shares.", "caution": "Some of these results are doubtful; see the notes after them.", "zero_of_the_shifts": "The blank only adds HfO₂ to HfO₂, which should shift nothing, yet its vacuum step lies 0.26 ± 0.05 V from that of the stack with no layer, for an unknown cause. So the zero of these shifts is unsure by about that much, and those from the blank were mostly more negative than the measured ones.", "threshold_shift_of_all_cells_V": {"mean": -0.314, "standard_error": 0.079, "cells": 126, "mean_from_the_stack_with_no_layer": -0.048}, "r2SCAN": {"vacuum_step_hafnia_less_silica_eV": 0.911, "slab_gap_eV": 3.074, "highest_filled_state_shares": {"Si": 0.0, "O": 0.96, "Hf": 0.04, "Tb": 0.0, "P": 0.0}, "lowest_empty_state_shares": {"Si": 0.24, "O": 0.63, "Hf": 0.03, "Tb": 0.1, "P": 0.0}, "threshold_shift_V": -1.532, "largest_force_left_eV_per_angstrom": 0.064, "dopants": {"P": {"effective_coordination_number": 3.78, "oxygen_bond_angstrom": 1.531, "share_of_its_oxygens_on_Si": 0.0, "share_of_its_oxygens_on_Hf": 0.29}, "Tb": {"effective_coordination_number": 5.42, "oxygen_bond_angstrom": 2.271, "share_of_its_oxygens_on_Si": 0.52, "share_of_its_oxygens_on_Hf": 0.48}}, "Si_O_Si_bridges": 39, "oxygens_on_one_Si": 18, "O_O_bonds": 0}, "structure_from_the_learned_potentials": {"cell_angstrom": [10.5, 10.5, 30.0], "elements": "Si O O Si Si O O O O Si O O O Si O Si O Si O O O O Si O Si Si Si Si O O Si O O O Si Si Si Si O O O O Si O O O Si O O O O O O O O Si O O O O O O O O O Si O Si O Si O Si O O O Hf O O Hf O Hf Hf Hf O O Hf Hf O Hf O O O Hf O Hf O O O O O Hf Hf O O Hf O Hf O O O O O O Hf Hf O O Hf O O O O O Hf O Hf O O O Hf O Hf O O O Hf Hf O O Hf O O O O Tb O P O Tb O O O O O O Tb Tb O O O Tb O O O Tb P", "tags": "0111101011101010110111000111001100110100100001010011111111011110001000012122112121212112222112111121222122111121111221221211222222122112121121211111111111111111111111", "positions_angstrom": [[6.169, 8.598, 8.652], [10.202, 1.394, 12.348], [9.944, 3.201, 9.824], [8.808, 0.948, 11.778], [7.933, 3.521, 13.063], [3.147, 6.063, 6.893], [4.154, 5.232, 13.672], [7.966, 6.501, 6.15], [3.731, 8.506, 11.948], [7.742, 8.538, 12.276], [8.187, 3.449, 14.646], [3.481, 0.656, 8.313], [6.566, 4.355, 12.839], [1.668, 5.991, 7.583], [5.166, 8.053, 9.778], [1.436, 3.488, 6.284], [5.379, 6.174, 16.876], [6.596, 8.628, 14.81], [7.749, 8.847, 8.843], [2.188, 3.289, 14.491], [5.057, 1.294, 10.332], [1.573, 7.218, 11.74], [9.06, 3.06, 6.63], [9.16, 4.525, 7.274], [2.323, 1.757, 8.5], [10.316, 4.08, 11.115], [5.123, 4.87, 12.43], [0.845, 6.946, 10.281], [2.502, 4.258, 5.271], [5.231, 5.897, 5.493], [8.856, 7.883, 9.582], [9.066, 4.191, 12.148], [0.892, 1.212, 9.022], [1.892, 6.64, 9.063], [5.082, 7.818, 11.336], [9.418, 2.303, 20.049], [6.396, 6.218, 6.637], [2.337, 8.211, 12.791], [6.425, 4.864, 7.574], [9.197, 1.808, 7.663], [7.741, 7.971, 13.793], [5.918, 7.503, 7.492], [6.14, 3.351, 6.997], [2.119, 2.193, 6.948], [5.834, 2.175, 8.067], [2.894, 2.669, 9.742], [3.899, 4.96, 5.92], [1.984, 9.669, 13.325], [10.445, 3.09, 5.689], [4.702, 3.563, 6.248], [5.164, 7.988, 14.291], [3.432, 1.452, 12.273], [0.014, 5.616, 10.6], [1.145, 3.678, 11.934], [5.267, 6.269, 11.611], [3.918, 2.309, 10.975], [4.418, 3.773, 11.473], [8.854, 0.901, 10.135], [7.493, 2.953, 6.114], [10.076, 0.927, 20.482], [8.192, 7.539, 11.061], [10.406, 8.258, 10.0], [3.652, 0.171, 15.302], [9.209, 6.753, 8.481], [0.376, 6.528, 6.662], [5.028, 0.92, 8.731], [6.158, 8.879, 11.954], [9.854, 1.72, 9.145], [5.696, 10.062, 8.231], [9.309, 6.097, 7.032], [1.32, 4.409, 7.644], [2.16, 3.608, 16.085], [7.39, 10.125, 22.912], [5.296, 2.772, 15.994], [2.137, 2.389, 24.677], [5.641, 3.761, 23.202], [0.841, 0.752, 15.427], [0.37, 5.814, 14.655], [3.892, 6.344, 24.305], [4.148, 7.569, 19.498], [2.14, 3.759, 23.204], [0.382, 1.586, 17.218], [9.14, 9.011, 23.204], [5.616, 8.848, 21.188], [5.643, 5.199, 24.728], [7.378, 8.075, 20.641], [3.205, 5.862, 20.366], [7.389, 7.599, 22.72], [0.392, 6.346, 24.305], [0.388, 7.598, 22.72], [9.14, 7.64, 24.678], [6.84, 9.159, 18.983], [5.226, 8.158, 17.846], [5.642, 10.449, 24.727], [4.338, 1.176, 16.894], [4.373, 10.042, 18.366], [7.156, 6.219, 20.136], [9.089, 3.635, 20.981], [2.138, 7.639, 24.68], [0.766, 6.595, 17.038], [2.14, 9.01, 23.206], [7.392, 6.346, 24.304], [3.885, 7.598, 22.721], [6.654, 8.456, 16.377], [0.391, 1.096, 24.302], [0.39, 10.124, 22.914], [0.369, 9.675, 20.066], [5.608, 3.721, 21.062], [2.046, 8.999, 20.966], [2.729, 0.933, 20.194], [0.387, 2.348, 22.718], [2.594, 2.33, 17.032], [9.141, 8.945, 21.009], [5.136, 4.207, 17.477], [7.278, 4.282, 20.219], [9.14, 10.449, 24.728], [3.884, 2.348, 22.718], [6.438, 0.695, 19.104], [0.392, 4.875, 22.915], [2.141, 10.448, 24.728], [5.236, 0.822, 20.678], [5.638, 2.391, 24.673], [2.538, 3.994, 21.026], [3.872, 2.499, 20.518], [2.143, 5.198, 24.729], [3.891, 1.097, 24.303], [9.138, 2.391, 24.674], [3.891, 4.874, 22.914], [5.638, 7.64, 24.676], [9.141, 3.762, 23.202], [7.826, 2.013, 19.629], [7.391, 1.097, 24.301], [3.89, 10.124, 22.914], [6.318, 0.69, 17.108], [4.107, 4.777, 19.088], [5.64, 9.012, 23.203], [3.874, 9.739, 20.404], [7.386, 2.35, 22.717], [10.19, 2.834, 18.742], [4.088, 6.595, 15.373], [9.142, 5.199, 24.728], [7.027, 4.185, 18.176], [7.392, 4.876, 22.912], [4.899, 2.328, 18.629], [7.318, 1.542, 15.406], [1.538, 6.168, 19.372], [10.27, 6.732, 15.713], [0.853, 10.308, 18.074], [9.012, 4.153, 17.005], [7.675, 1.949, 12.509], [3.554, 8.08, 16.605], [0.604, 3.676, 16.493], [8.512, 9.923, 12.207], [8.987, 1.805, 16.677], [10.419, 8.199, 15.369], [1.88, 5.11, 13.327], [4.505, 10.249, 13.363], [8.922, 6.22, 16.126], [3.184, 4.864, 16.3], [2.519, 7.287, 14.103], [1.716, 9.34, 15.929], [9.672, 5.545, 18.694], [10.382, 7.964, 18.947], [6.491, 10.225, 14.37], [1.452, 1.477, 13.43], [0.274, 6.551, 18.586]]}, "structure_after_r2SCAN": {"cell_angstrom": [10.5, 10.5, 30.0], "elements": "Si O O Si Si O O O O Si O O O Si O Si O Si O O O O Si O Si Si Si Si O O Si O O O Si Si Si Si O O O O Si O O O Si O O O O O O O O Si O O O O O O O O O Si O Si O Si O Si O O O Hf O O Hf O Hf Hf Hf O O Hf Hf O Hf O O O Hf O Hf O O O O O Hf Hf O O Hf O Hf O O O O O O Hf Hf O O Hf O O O O O Hf O Hf O O O Hf O Hf O O O Hf Hf O O Hf O O O O Tb O P O Tb O O O O O O Tb Tb O O O Tb O O O Tb P", "tags": "0111101011101010110111000111001100110100100001010011111111011110001000012122112121212112222112111121222122111121111221221211222222122112121121211111111111111111111111", "positions_angstrom": [[6.169, 8.598, 8.652], [10.34, 1.338, 12.261], [9.935, 3.206, 9.797], [8.922, 0.875, 11.773], [8.055, 3.445, 13.076], [3.147, 6.063, 6.893], [4.32, 5.165, 13.648], [7.966, 6.501, 6.15], [3.83, 8.337, 11.974], [7.833, 8.476, 12.26], [8.295, 3.408, 14.658], [3.481, 0.656, 8.313], [6.668, 4.209, 12.783], [1.668, 5.991, 7.583], [5.194, 8.029, 9.782], [1.436, 3.488, 6.284], [5.551, 6.032, 16.816], [6.723, 8.504, 14.783], [7.749, 8.847, 8.843], [2.36, 3.125, 14.438], [5.094, 1.281, 10.319], [1.591, 7.188, 11.727], [9.06, 3.06, 6.63], [9.16, 4.525, 7.274], [2.323, 1.757, 8.5], [10.373, 4.088, 11.075], [5.253, 4.796, 12.396], [0.846, 6.95, 10.285], [2.502, 4.258, 5.271], [5.231, 5.897, 5.493], [8.872, 7.886, 9.571], [9.178, 4.13, 12.168], [0.892, 1.212, 9.022], [1.892, 6.64, 9.063], [5.192, 7.728, 11.338], [9.605, 2.215, 19.985], [6.396, 6.218, 6.637], [2.417, 8.093, 12.801], [6.425, 4.864, 7.574], [9.197, 1.808, 7.663], [7.855, 7.858, 13.745], [5.918, 7.503, 7.492], [6.14, 3.351, 6.997], [2.119, 2.193, 6.948], [5.834, 2.175, 8.067], [2.931, 2.653, 9.733], [3.899, 4.96, 5.92], [2.118, 9.569, 13.295], [10.445, 3.09, 5.689], [4.702, 3.563, 6.248], [5.292, 7.87, 14.272], [3.501, 1.39, 12.258], [-0.016, 5.63, 10.546], [1.25, 3.706, 11.802], [5.458, 6.18, 11.558], [3.948, 2.276, 10.977], [4.46, 3.74, 11.453], [8.881, 0.869, 10.127], [7.493, 2.953, 6.114], [10.284, 0.837, 20.374], [8.24, 7.481, 11.031], [10.422, 8.273, 9.974], [3.756, 0.016, 15.306], [9.209, 6.753, 8.481], [0.376, 6.528, 6.662], [5.028, 0.92, 8.731], [6.25, 8.823, 11.932], [9.854, 1.72, 9.145], [5.696, 10.062, 8.231], [9.309, 6.097, 7.032], [1.32, 4.409, 7.644], [2.332, 3.455, 16.034], [7.599, 9.994, 22.841], [5.456, 2.612, 15.949], [2.346, 2.259, 24.607], [5.85, 3.63, 23.131], [0.964, 0.592, 15.435], [0.45, 5.687, 14.552], [4.101, 6.214, 24.234], [4.392, 7.403, 19.466], [2.349, 3.629, 23.134], [0.541, 1.466, 17.206], [9.348, 8.881, 23.134], [5.838, 8.733, 21.116], [5.852, 5.069, 24.658], [7.59, 7.948, 20.585], [3.406, 5.718, 20.288], [7.598, 7.469, 22.65], [0.601, 6.216, 24.234], [0.596, 7.468, 22.65], [9.349, 7.51, 24.607], [7.049, 9.046, 18.927], [5.441, 8.022, 17.834], [5.851, 10.319, 24.657], [4.499, 1.009, 16.89], [4.561, 9.897, 18.336], [7.36, 6.111, 20.021], [9.297, 3.542, 20.917], [2.346, 7.509, 24.609], [0.94, 6.652, 16.871], [2.348, 8.88, 23.135], [7.601, 6.215, 24.233], [4.094, 7.468, 22.651], [6.842, 8.317, 16.338], [0.599, 0.966, 24.232], [0.599, 9.993, 22.844], [0.582, 9.565, 20.068], [5.793, 3.622, 20.986], [2.264, 8.851, 20.905], [2.924, 0.8, 20.148], [0.595, 2.217, 22.648], [2.768, 2.191, 16.991], [9.348, 8.842, 20.934], [5.338, 4.061, 17.428], [7.472, 4.172, 20.187], [9.349, 10.319, 24.657], [4.093, 2.217, 22.648], [6.642, 0.578, 19.065], [0.601, 4.745, 22.844], [2.35, 10.318, 24.658], [5.441, 0.709, 20.628], [5.846, 2.26, 24.603], [2.732, 3.876, 20.951], [4.062, 2.368, 20.468], [2.352, 5.067, 24.659], [4.1, 0.966, 24.232], [9.346, 2.26, 24.603], [4.1, 4.744, 22.844], [5.847, 7.51, 24.605], [9.35, 3.631, 23.132], [8.013, 1.916, 19.58], [7.6, 0.967, 24.23], [4.098, 9.993, 22.844], [6.483, 0.537, 17.066], [4.296, 4.63, 19.01], [5.849, 8.881, 23.133], [4.086, 9.608, 20.385], [7.595, 2.22, 22.647], [10.338, 2.761, 18.662], [4.225, 6.484, 15.383], [9.35, 5.069, 24.657], [7.206, 4.055, 18.131], [7.6, 4.746, 22.842], [5.082, 2.183, 18.574], [7.461, 1.416, 15.372], [1.816, 6.059, 19.154], [10.38, 6.675, 15.564], [1.06, 10.182, 18.032], [9.167, 4.062, 16.901], [7.823, 1.855, 12.559], [3.733, 7.958, 16.61], [0.773, 3.533, 16.409], [8.637, 9.844, 12.185], [9.152, 1.675, 16.626], [10.53, 8.121, 15.142], [2.05, 4.968, 13.32], [4.59, 10.138, 13.363], [9.055, 6.178, 16.048], [3.32, 4.735, 16.224], [2.622, 7.159, 14.093], [1.814, 9.155, 16.039], [9.934, 5.468, 18.527], [10.646, 7.87, 18.899], [6.605, 10.097, 14.335], [1.549, 1.29, 13.461], [0.526, 6.482, 18.447]]}, "notes_on_the_results": {"known_limit": "Where our DFT code holds a lanthanide's 4f shell in the core, it uses pslibrary's PAW files with an added f projector. That projector was set by agreement with VASP, so a repeat in VASP isn't wholly independent. "}, "run_times": ["melt and quench of 2 cells with the learned potential PET-MAD, 64 runs (166 atoms): 2,420 to 5,360 s each on 4 vCPUs (AMD EPYC, Intel Xeon).", "r²SCAN relaxation in our DFT code, 128 runs (166 atoms): 146 to 1,028 s each on 16 vCPUs (AMD EPYC, Intel Xeon).", "HSE06 single point in our DFT code, 4 runs (166 atoms): 544 to 955 s each on 16 vCPUs (AMD EPYC, Intel Xeon)."]}